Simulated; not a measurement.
{"formula": "Sr2InRuO6", "space_group": "P2_1/c", "property": "lattice thermal conductivity", "of": {"temperature_K": 300}, "method": {"name": "the phonons' Boltzmann equation with three-phonon, four-phonon and isotope scattering but none by spins, and wave-like tunnelling between branches, on forces from r²SCAN", "program": "The DFT code, phono3py 4.13 and FourPhonon 1.3, with our own scripts for the force constants", "known_error": "In our test of r²SCAN near 300 K on 44 crystals that are bonded in three dimensions, it lay typically 13% above single crystals' measured values and 50% above polycrystals', and one in ten was off by a factor of 2. None of those was a metal or a magnet, or held hydrogen."}, "notes": ["The crystal is taken as perfectly ordered, and any mixing of its elements on one kind of site, as in a solid solution, would usually lower the conductivity, and greatly if their masses differ widely.", "The conductivity is a mean over directions, for the perfect lattice as it is at 0 K, whether or not that survives to this temperature.", "The force constants were fitted to the forces in 36 randomly displaced supercells, with Born charges found by perturbation theory with PBEsol+U, on the crystal as relaxed in that, with a U of 3.5 eV on Ru.", "The strongest bonds set the cubic forces' share, which says little of a loosely held atom.", "The carriers' medians are weighted by the heat that each mode carries, and that of the free path needn't be the product of the other two. These medians follow whichever modes still carry the heat, so more scattering can raise them.", "Branches are counted from the lowest at each wavevector.", "The phonons' mesh has 405 wavevectors, and a listed mode's share of the heat is that of all its equivalent wavevectors together. The modes nearest Γ also stand for the longer waves that the mesh misses, so their shares, and those of the lowest frequencies, depend on the mesh.", "Tunnelling between branches is in the conductivity, and is left out of the shares of the heat and of the medians.", "The heat capacity and the diffusivity too are the vibrations' alone.", "Wavevectors q are in the reciprocal axes of the conventional cell.", "The remaining notes are on the crystal's structure and ground state.", "r²SCAN can choose the wrong magnetic order, or give one to a crystal that really has none."], "caution": "The crystal's structure or ground state is in some doubt; see the notes after the results.", "structure": {"cell": {"a": 5.689, "b": 5.7, "c": 9.83, "beta": 125.15}, "sites": [["Sr", "4e", 0.2563, 0.0308, 0.7503], ["In", "2a", 0, 0, 0], ["Ru", "2d", 0.5, 0, 0.5], ["O", "4e", 0.1938, 0.0133, 0.262], ["O", "4e", 0.2639, 0.7054, 0.0352], ["O", "4e", 0.3333, 0.2274, 0.0365]], "relaxed_in": "r²SCAN", "starting_structure": "a calculated one from the Alexandria database"}, "values": {"conductivity_W_per_m_K": 3.6, "conductivity_by_axis_W_per_m_K": {"a": 3.5, "b": 3.5, "c": 3.7}, "principal_conductivities_W_per_m_K": [3.5, 3.5, 3.8], "isotopically_pure_conductivity_W_per_m_K": 3.6, "conductivity_in_100_nm_grains_W_per_m_K": 2.7, "conductivity_by_axis_within_one_100_nm_grain_W_per_m_K": {"a": 2.7, "b": 2.6, "c": 2.7}, "frequency_below_which_heat_is_carried_in_100_nm_grains_cm-1": {"50%": 77, "90%": 240}, "percent_of_heat_by_the_lowest_three_branches_in_100_nm_grains": 54, "lattice_thermal_diffusivity_mm2_per_s": 1.4, "isochoric_heat_capacity_MJ_per_m3_K": 2.59, "heat_carriers": {"median_free_path_nm": 23, "median_speed_km_per_s": 3.0, "median_lifetime_ps": 7.6, "percent_of_heat_capacity_that_carries_half_the_heat": 0.58}, "frequency_below_which_heat_is_carried_cm-1": {"50%": 62, "90%": 201}, "percent_of_heat_by_frequency_cm-1": {"0 to 50": 35, "50 to 100": 35, "100 to 150": 11, "150 to 200": 9, "200 to 250": 3, "250 to 300": 1, "300 to 350": 1, "350 to 400": 1, "over 400": 5}, "percent_of_heat_by_branch": {"1": 21, "2": 19, "3": 26, "4": 1, "5": 3, "6": 1, "7 to 60": 29}, "modes_that_carry_the_most_heat": [{"branch": 3, "at": "q = (1/9, 0, 0)", "equivalent_wavevectors": 2, "frequency_cm-1": 50, "speed_km_per_s": 6.1, "lifetime_ps": 23, "percent_of_heat": 4.2}, {"branch": 3, "at": "q = (1/9, 0, −1/5)", "equivalent_wavevectors": 2, "frequency_cm-1": 47, "speed_km_per_s": 6.2, "lifetime_ps": 23, "percent_of_heat": 4.1}, {"branch": 3, "at": "q = (0, 1/9, 0)", "equivalent_wavevectors": 2, "frequency_cm-1": 40, "speed_km_per_s": 5.9, "lifetime_ps": 28, "percent_of_heat": 4.0}, {"branch": 3, "at": "q = (0, 1/9, 1/5)", "equivalent_wavevectors": 4, "frequency_cm-1": 66, "speed_km_per_s": 5.8, "lifetime_ps": 9.9, "percent_of_heat": 2.6}, {"branch": 3, "at": "q = (1/9, 1/9, −1/5)", "equivalent_wavevectors": 4, "frequency_cm-1": 62, "speed_km_per_s": 5.8, "lifetime_ps": 9.8, "percent_of_heat": 2.6}, {"branch": 3, "at": "q = (0, 0, 1/5)", "equivalent_wavevectors": 2, "frequency_cm-1": 53, "speed_km_per_s": 6.2, "lifetime_ps": 13, "percent_of_heat": 2.5}, {"branch": 3, "at": "q = (1/9, 1/9, 0)", "equivalent_wavevectors": 4, "frequency_cm-1": 65, "speed_km_per_s": 5.8, "lifetime_ps": 8.0, "percent_of_heat": 2.1}, {"branch": 1, "at": "q = (1/9, 1/9, −1/5)", "equivalent_wavevectors": 4, "frequency_cm-1": 30, "speed_km_per_s": 3.0, "lifetime_ps": 28, "percent_of_heat": 2.0}], "heat_capacity_weighted_anharmonic_linewidth_percent_of_frequency": 2.9, "cubic_forces_at_classical_thermal_displacements_percent_of_harmonic": 16, "four_phonon_percent_of_heat_carrying_phonons_scattering": 9, "tunnelling_percent_of_conductivity": 13}, "ground_state": {"method": "r²SCAN", "program": "dft", "energy_above_hull_meV_per_atom": 0, "magnetic_order": "antiferromagnetic"}, "notes_on_the_results": {"notes": ["The direction of the lowest principal value lies along b.", "The forces are those of the antiferromagnetic state that was calculated, at 0 K. Its spins then have less symmetry than the crystal, so the fit averages the force constants over their domains, and misses the harmonic forces by 0.3%. Heat that the spins carry is left out, and so is their scattering of phonons. That scattering would lower the lattice's part, above all where the spins are disordered. In our test at 300 K, MnF₂, MnO and MnTe, and NiO and Fe₂O₃ with a U, came out at 0.7 to 1.4 times their measured conductivities, but Cr₂O₃ at 3.4 times.", "The conductivity would be 9% higher without four-phonon scattering, and unchanged in the relaxation-time approximation.", "Our own correction for the longest sound waves, which phono3py's mesh samples poorly, gives 15% of the conductivity.", "The grains' walls are taken to scatter every phonon. The conductivity in grains includes 0.48 W/(m K) of tunnelling, which was calculated again with the walls' scattering added to the modes' widths. The values by axis within one grain include tunnelling.", "Tunnelling isn't calculated again for the mean values without four-phonon scattering and with one isotope of each element, but is held at 0.48 W/(m K).", "By the fitted force constants, the lowest optical mode at Γ is 93 cm⁻¹, with 68% of its kinetic energy on Sr, 13% on In and 11% on O; and the lowest mode of the waves that double the cell, at q = (0, 0, 1/2), is 64 cm⁻¹, with 44% of its kinetic energy on Sr, 23% on In, 18% on O and 16% on Ru. A mode can be low because its atoms are heavy, so these shares needn't show which atom is held most loosely.", "A separate calculation of its harmonic spectrum, by frozen waves, found no imaginary mode at its own wavevectors.", "The remaining notes are on the crystal's structure and ground state.", "Without a U, the gap in r²SCAN of a compound with moments on an open d shell can be several times too narrow.", "The ground state leaves out spin–orbit coupling, which is strong on Ru, and can change or remove the moments, and with them the order and any gap."]}, "run_times": {"this_property": ["Drawing of randomly displaced supercells: 3 s on 4 vCPUs (AMD EPYC).", "r²SCAN single point, 40 runs (spin-polarised): from 32 s (120 atoms, 4 k-points) to 3.9 min (200 atoms, 2×2×2 k-mesh) on 16 vCPUs (AMD EPYC), summing to 53 min.", "PBEsol+U single point, 2 runs (40 atoms, spin-polarised): 14 s (16 k-points) and 45 s (90 k-points) on 16 vCPUs (AMD EPYC).", "PBEsol+U relaxation (40 atoms, 16 k-points, spin-polarised, 5 steps): 25 s on 16 vCPUs (AMD EPYC).", "PBEsol+U single point with band energies, 2 runs (40 atoms, 90 k-points, spin-polarised): 42 s (bands at 14 k-points) and 61 s (bands at 79 k-points) on 16 vCPUs (AMD EPYC).", "PBEsol+U DFPT permittivity and Born charges with their ground state (40 atoms, 48 k-points, further k-points of its own for the field's response, spin-polarised): 3.9 min on 16 vCPUs (AMD EPYC).", "phono3py and FourPhonon, phonon Boltzmann transport with three-phonon scattering and randomly sampled four-phonon processes, after a fit of force constants to given forces (20 atoms, 405 three-phonon q-points): 13 min on 16 vCPUs (AMD EPYC).", "Together these used 19 vCPU-hours."]}}